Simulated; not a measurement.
{"formula": "Ba2MoN3", "space_group": "Cmce", "property": "plasma frequency and Fermi velocity", "method": {"name": "r²SCAN", "program": "The DFT code and BoltzTraP2 26.3.1", "known_error": "In our tests on 28 metals, its plasma frequencies missed the measured ones by 13% in the median and were mostly too high, most of all in the magnets Fe and FeSn, at 1.7 and 2.6 times the measured."}, "notes": ["BoltzTraP2 interpolated the bands from 238 irreducible k-points. The sums over the Fermi surface are at 300 K, without spin–orbit coupling. The plasma frequency is Drude's, unscreened. All electrons are taken to have one mean free path λ, which isn't calculated. Correlations that make electrons heavier are left out."], "structure": {"cell": {"a": 6.05, "b": 11.759, "c": 13.282}, "sites": [["Ba", "8f", 0, 0.0644, 0.1349], ["Ba", "8f", 0, 0.1399, 0.5853], ["Mo", "8f", 0, 0.2409, 0.3379], ["N", "8e", 0.25, 0.2682, 0.25], ["N", "8f", 0, 0.0904, 0.3759], ["N", "8f", 0, 0.1577, 0.946]], "relaxed_in": "r²SCAN", "starting_structure": "a calculated one from the Materials Project"}, "values": {"plasma_frequency_eV": 2.11, "rms_fermi_velocity_1e5_m_per_s": 2.96, "resistivity_times_mean_free_path_1e-16_ohm_m2": 35.5, "lowest_plasma_frequency_eV": 1.09, "highest_plasma_frequency_eV": 3.29, "resistivity_times_mean_free_path_along_best_axis_1e-16_ohm_m2": 15.5, "resistivity_times_mean_free_path_along_worst_axis_1e-16_ohm_m2": 103}, "ground_state": {"method": "r²SCAN", "program": "dft", "energy_above_hull_meV_per_atom": 32, "magnetic_order": "none"}, "notes_on_the_results": {"notes": ["The plasma frequency is 3.29 eV along a, 1.15 along c and 1.09 along b, with a root mean square of 2.11. On their own k-mesh, these sums have 0.38 states per eV and atom at the Fermi level.", "The resistivity times λ is 15.5 × 10⁻¹⁶ Ω m² along a, 96.2 along b and 103 along c, with a harmonic mean of 35.5."]}, "run_times": {"this_property": ["r²SCAN single point with band energies, 5 runs (24 atoms, 120 k-points): from 15 s (bands at 40 k-points) to 74 s (bands at 320 k-points) on 16 vCPUs (AMD EPYC), summing to 3.7 min.", "BoltzTraP2, band interpolation and Boltzmann transport, 3 runs (24 atoms, 7 bands): from 3 s (40 irreducible k-points) to 3 s (238 irreducible k-points) on 4 vCPUs (AMD EPYC), summing to 9 s.", "Together these used 60 vCPU-minutes."]}}